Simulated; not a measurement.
{"formula": "AgMnPO4", "space_group": "P-1", "property": "surface energy and band edges", "of": {"face": "(0 1 1)", "termination": "2 O, with 2 O at 0.42 Å and Ag2MnP2 at 1.09 Å beneath it as cut"}, "method": {"name": "r²SCAN+U (U = 1.7 eV on Mn) on a slab, with HSE06 for the band edges that are marked so", "program": "dft", "known_error": "Magnets with a gap are untested, and on ten faces of other crystals ionisation energies were on average 0.8 eV too low in r²SCAN and 0.4 eV off in HSE06, and up to 1.7 and 1.1 too low. No slab in those tests had a U."}, "notes": ["The slab was started in the crystal's magnetic order, and no other was tried at the face.", "The band edges are the crystal's own, and leave out the face's states in the gap.", "The moments are sizes, for each element's outermost atoms, however deep those lie. Each is within a sphere whose radius is about 0.4 of its atom's shortest bond, so a change in that bond at the face changes the value by that alone.", "The cut breaks 6.9 Ag–O (2.28 to 2.29 Å) and 6.9 Mn–O (2.08 to 2.09 Å) bonds per nm², for the two new faces together.", "With a U, the d or f electrons at a face may have several states, and no other was sought.", "The slab is bare and stoichiometric. A learned potential (PET-OMat) chose its cut and starting positions, from which r²SCAN+U relaxed it, with its middle held. A reconstruction may have been missed.", "The remaining notes are on the crystal's structure and ground state.", "In our tests on oxides, the gap in r²SCAN with a U missed measured ones by 0.5 eV on average, and was about as often too wide as too narrow.", "r²SCAN+U can choose the wrong magnetic order, or give one to a crystal that really has none."], "caution": "Some of these results are doubtful; see the notes after them.", "values": {"surface_energy_J_per_m2": 0.61, "ionisation_energy_eV": 5.79, "electron_affinity_eV": 3.62, "ionisation_energy_hse06_eV": 6.52, "electron_affinity_hse06_eV": 3.22, "gap_at_face_eV": 1.96, "empty_surface_states_below_conduction_bottom_eV": 0.21, "tensile_surface_stress_averaged_over_directions_N_per_m": 2.1, "outer_atoms_move_out_from_slab_middle_A": {"O": -0.07}, "moment_within_spheres_of_topmost_atoms_μB": {"Mn": 4.18}, "their_moment_within_spheres_in_the_crystal_μB": {"Mn": 4.19}}, "structure": {"cell": {"a": 5.73, "b": 6.645, "c": 9.69, "alpha": 74.33, "beta": 80.47, "gamma": 77.67}, "sites": [["Ag", "2i", 0.1748, 0.4772, 0.2587], ["Ag", "2i", 0.3066, 0.6247, 0.6224], ["Mn", "2i", 0.2182, 0.8313, 0.9286], ["Mn", "2i", 0.339, 0.9341, 0.288], ["P", "2i", 0.1865, 0.1503, 0.5881], ["P", "2i", 0.3113, 0.2907, 0.9632], ["O", "2i", 0.0742, 0.7365, 0.3764], ["O", "2i", 0.1301, 0.1627, 0.9421], ["O", "2i", 0.2193, 0.1229, 0.4343], ["O", "2i", 0.2275, 0.5272, 0.904], ["O", "2i", 0.2327, 0.9326, 0.6988], ["O", "2i", 0.3455, 0.2357, 0.1265], ["O", "2i", 0.372, 0.2807, 0.6036], ["O", "2i", 0.4343, 0.7825, 0.1112]], "relaxed_in": "r²SCAN+U (U = 1.7 eV on Mn)", "starting_structure": "a calculated one from the Materials Project", "slab": {"atoms": 112, "thickness_A": 23.7, "surface_cell": {"a": 5.73, "b": 10.16, "gamma": 91.0}}}, "ground_state": {"method": "r²SCAN+U", "program": "dft", "energy_above_hull_meV_per_atom": 0, "magnetic_order": "antiferromagnetic"}, "notes_on_the_results": {"notes": ["Relaxing moves Ag atoms by up to 1.8 Å, so the values are of a face that has rearranged, and may no longer end as it was cut.", "The surface stress isn't converged with thickness: a thinner slab gives 1.7 N/m.", "Another cut of this face gives 0.61 J/m²."]}, "run_times": {"this_property": ["The learned potential PET-OMat, first guess at the structure, which DFT may not use (56 atoms): 14 s on 4 vCPUs (AMD EPYC).", "The learned potential PET-OMat, screening and relaxations of candidate slabs, 5 runs: from 7 s (at most 96 atoms) to 24 min (at most 200 atoms, 11 faces) on 16 vCPUs, summing to 37 min.", "r²SCAN+U relaxation in a fixed cell, 8 runs (spin-polarised, cell with vacuum): from 83 s (56 atoms, 6 k-points, 7 steps) to 5.8 min (168 atoms, 3 k-points, 8 steps) on 16 vCPUs, summing to 28 min.", "r²SCAN+U single point, 15 runs (spin-polarised): from 18 s (56 atoms, 6 k-points, cell with vacuum) to 8.3 min (168 atoms, 8 k-points, cell with vacuum) on 16 vCPUs, summing to 27 min.", "r²SCAN+U single point with band energies, 5 runs (spin-polarised): from 18 s (56 atoms, 16 k-points, bands at 1 k-point) to 15 min (168 atoms, 8 k-points, bands at 14 k-points, cell with vacuum) on 16 vCPUs, summing to 32 min.", "HSE06 single point (56 atoms, 12 k-points, spin-polarised): 84 s on 32 vCPUs (Intel Xeon).", "HSE06 single point, 4 runs (spin-polarised, cell with vacuum): from 2.5 min (56 atoms, 6 k-points) to 11 min (112 atoms, 3 k-points) on 16 vCPUs, summing to 27 min.", "Together these used 41 vCPU-hours.", "These runs were for 4 cuts of its faces together."]}}